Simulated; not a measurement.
{"formula": "NbFeNi2", "space_group": "I4/mmm", "property": "orbital make-up of the electronic states", "method": {"name": "r²SCAN, with Löwdin's projections of the states", "program": "our DFT code", "known_error": "In our tests on 61 crystals, our DFT code and VASP agreed within 0.05 eV on a centre and 1 point on a share nine times in ten, but another choice of orbitals often changes a share by 10 to 60% of itself, and typically moves a centre by 0.1 eV, or by 0.3 for an early metal's d and 0.7 for a metal's p."}, "notes": ["Our DFT code projects the states on free atoms' orbitals, made orthogonal by Löwdin's method, and our own script averages over energy, so counts and shares are approximate.", "A shell's centre is the mean energy of the middle 80% of its filled states, over all its element's atoms, and its marks are the means around their 10% and 90% points. Its count includes its share of the bonds, so a formally empty shell has one too.", "Energies are from the Fermi level, and states are counted down to −12 eV, or −17 for Nb 4d. A shell may have gaps between its marks, so its centre is a mean and needn't be a level. Weight in a distant band can pull a mark far out, and the centre too.", "Densities of states are of both spins, and are converged to about 5%, except beside narrow peaks and in dips. Those at the Fermi level are averaged over about 0.1 eV, so beside a steep edge they take in its tail.", "The rest of the states lies in shells that aren't named, such as most elements' outer s, or in no orbital, as between the atoms. Most metals' empty p shells aren't projected on, so their neighbours' counts and shares take in part of that weight.", "The remaining notes are on the crystal's structure and ground state.", "r²SCAN puts the magnetic metals Cr, Fe and Co too low in energy beside many of their compounds, so one that has been made can seem unstable, most of all where that element is among its competing phases.", "r²SCAN can give a metal moments that are too large, or that the real one lacks, and can choose the wrong order."], "values": {"filled_shells": {"Nb 4d": {"electrons_per_atom": 4.5, "centre_eV": -3.18, "lower_mark_eV": -5.2, "upper_mark_eV": -0.9}, "Fe 3d": {"electrons_per_atom": 6.7, "centre_eV": -2.87, "lower_mark_eV": -4.6, "upper_mark_eV": -0.9}, "Ni 3d": {"electrons_per_atom": 8.8, "centre_eV": -2.4, "lower_mark_eV": -4.0, "upper_mark_eV": -1.2}}, "states_at_the_fermi_level_per_eV_per_atom": 0.61, "mean_states_per_eV_per_atom_in_ranges_from_the_fermi_level": {"−1.5 to 0 eV": 1.01, "−0.3 to 0 eV": 0.57, "0 to 0.3 eV": 0.62, "0 to 1.5 eV": 0.8}, "shares_at_the_fermi_level_percent": {"Ni 3d": 40, "Nb 4d": 25, "Fe 3d": 25, "the rest": 9}, "states_at_the_fermi_level_per_eV_per_atom_of_its_element": {"Nb 4d": 0.62, "Fe 3d": 0.62, "Ni 3d": 0.49}}, "structure": {"cell": {"a": 3.651, "c": 7.463}, "sites": [["Nb", "2a", 0, 0, 0], ["Fe", "2b", 0, 0, 0.5], ["Ni", "4d", 0, 0.5, 0.25]], "relaxed_in": "r²SCAN", "starting_structure": "a calculated one from the Alexandria database"}, "ground_state": {"method": "r²SCAN", "program": "our DFT code", "energy_above_hull_meV_per_atom": 70, "magnetic_order": "ferromagnetic"}, "notes_on_the_results": {"notes": ["Within 1.5 eV of the Fermi level the density of states, per eV and atom and averaged over about 0.1 eV, is highest (2.28) at the lower end of that range. Within 1.5 eV of the Fermi level it is lowest (0.51) at +1.25 eV."]}, "run_times": {"this_property": ["Our DFT code, r²SCAN single point with density of states (4 atoms, 11×11×11 k-mesh, 20×20×20 k-mesh for the density of states, spin-polarised): 23 s on 16 vCPUs (AMD EPYC)."]}}